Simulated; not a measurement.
{"formula": "CsPrCdSe3", "space_group": "Cmcm", "property": "band gap", "method": {"name": "HSE06, without phonons or spin–orbit coupling", "program": "our DFT code", "known_error": "In our tests on six semiconductors with 4f electrons in the core, HSE06's gap was narrower than the measured one, mostly an edge of absorption, by 0.35 eV on average and by up to 0.6."}, "notes": ["Real 4f levels can lie within the gap, and absorb light below it.", "The remaining notes are on the crystal's structure and ground state.", "Pr is calculated as trivalent, with its 4f electrons held in the core, so their moment and levels are left out. Its PAW file is pslibrary's, regenerated with an added f projector that was set by agreement with VASP."], "values": {"band_gap_eV": 2.95, "gap_type": "direct", "valence_top_at": "Γ", "conduction_bottom_at": "Γ", "least_direct_gap_eV": 2.95}, "structure": {"cell": {"a": 4.375, "b": 15.753, "c": 11.423}, "sites": [["Cs", "4c", 0, 0.2575, 0.25], ["Pr", "4a", 0, 0, 0], ["Cd", "4c", 0, 0.5412, 0.25], ["Se", "4c", 0, 0.9394, 0.25], ["Se", "8f", 0, 0.3751, 0.553]], "relaxed_in": "r²SCAN+rVV10", "starting_structure": "a measured one from the Crystallography Open Database"}, "ground_state": {"method": "r²SCAN+rVV10", "program": "our DFT code", "energy_above_hull_meV_per_atom": 0, "band_gap_eV": 2.47, "magnetic_order_without_4f_moments": "none"}, "run_times": {"this_property": ["Our DFT code, HSE06 single point with band energies (12 atoms, 24 k-points, bands at 3 k-points): 2.6 min on 16 vCPUs (AMD EPYC)."]}}